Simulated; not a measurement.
{"formula": "TaNi9Ge2", "space_group": "P4/mmm", "property": "Bader charges", "method": {"name": "r²SCAN, with Bader's analysis of the density", "program": "our DFT code", "known_error": "In our tests on over 100 crystals, our DFT code's and VASP's mean charges of an element differed by 0.01 e in the median, and by about 0.3 e at most, in perchlorates, where our DFT code's match a calculation with all the electrons."}, "notes": ["Sites are numbered by element in the order of the structure's list, and are given only where an element's atoms differ by 0.05 e or more.", "A Bader charge is not an oxidation state: in a salt it's usually smaller, and in an alloy it also counts how the atoms share the space.", "Our own script averages the atoms' charges, and gives any maximum of the density on a bond between two like atoms of a non-metal or metalloid to those atoms.", "Electrons between the atoms, as in an electride, count as an atom's unless the density has a maximum there.", "The values leave out spin–orbit coupling."], "structure": {"cell": {"a": 3.578, "c": 10.652}, "sites": [["Ta", "1a", 0, 0, 0], ["Ni", "1c", 0.5, 0.5, 0], ["Ni", "2e", 0, 0.5, 0.5], ["Ni", "2h", 0.5, 0.5, 0.3355], ["Ni", "4i", 0, 0.5, 0.1704], ["Ge", "2g", 0, 0, 0.3388]], "relaxed_in": "r²SCAN", "starting_structure": "a calculated one from the Alexandria database"}, "values": {"mean_charges_e": {"Ta": 1.37, "Ni": -0.19, "Ge": 0.17}, "charges_of_unlike_sites_e": {"Ni1": -0.43, "Ni2": -0.07, "Ni3": -0.07, "Ni4": -0.25}, "mean_basin_volumes_Å3": {"Ta": 12.1, "Ni": 11.0, "Ge": 12.7}}, "ground_state": {"method": "r²SCAN", "program": "our DFT code", "energy_above_hull_meV_per_atom": 2, "magnetic_order": "none"}, "run_times": {"this_property": ["Our DFT code, r²SCAN single point with Bader charges (12 atoms, 726 k-points): 54 s on 4 vCPUs (AMD EPYC)."]}}